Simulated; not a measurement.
{"formula": "NaSmS2", "space_group": "R-3m", "property": "Bader charges", "method": {"name": "r²SCAN, with Bader's analysis of the density", "program": "our DFT code", "known_error": "In our tests on ten compounds of lanthanides with 4f in the core, our DFT code's charge on the lanthanide was 0.03 to 0.08 e higher than VASP's, and no other element's differed by more."}, "notes": ["A Bader charge is not an oxidation state: in a salt it's usually smaller, and in an alloy it also counts how the atoms share the space.", "Our own script averages the atoms' charges, and gives any maximum of the density on a bond between two like atoms of a non-metal or metalloid to those atoms.", "The remaining notes are on the crystal's structure and ground state.", "Sm is calculated as trivalent, with its 4f electrons held in the core, so their moment and levels are left out. Its PAW file is pslibrary's, regenerated with an added f projector that was set by agreement with VASP.", "Sm's empty 4f level may really lie below the conduction band, and narrow the gap.", "The gap in r²SCAN is usually too narrow, unless a real 4f level lies inside it."], "caution": "The crystal's structure or ground state is in some doubt; see the notes after the results.", "structure": {"cell": {"a": 4.063, "c": 19.901}, "sites": [["Na", "3a", 0, 0, 0], ["Sm", "3b", 0, 0, 0.5], ["S", "6c", 0, 0, 0.2443]], "relaxed_in": "r²SCAN", "starting_structure": "a calculated one from the Materials Project"}, "values": {"mean_charges_e": {"Na": 0.87, "Sm": 1.95, "S": -1.41}, "mean_basin_volumes_Å3": {"Na": 9.5, "Sm": 17.6, "S": 33.9}}, "ground_state": {"method": "r²SCAN", "program": "our DFT code", "energy_above_hull_meV_per_atom": 0, "magnetic_order_without_4f_moments": "none"}, "notes_on_the_results": {"notes": ["The remaining notes are on the crystal's structure and ground state.", "Learned potentials relaxed some other structures of this formula and put them higher, and DFT didn't calculate them, so one may still be lower."]}, "run_times": {"this_property": ["Our DFT code, r²SCAN single point with Bader charges (4 atoms, 500 k-points): 6 s on 4 vCPUs (AMD EPYC)."]}}